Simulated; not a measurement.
{"formula": "CuZn2AlSe4", "space_group": "I-42m", "property": "relaxed structure and formation energy", "method": {"name": "r²SCAN", "program": "dft", "known_error": "On compounds other than oxides and halides in our tests, it missed measured formation enthalpies by 0.06 eV per atom and volumes by 1.6% on average. Its competing phases and elements may have used one too. Put on one zero, their energies agreed within 0.13 meV per atom in nine of ten, but about one magnetic run in fifty ended in another state."}, "notes": ["A learned potential took the relaxation's first steps, and DFT finished it. No distortion of lower symmetry was looked for, except any that an order of spins or orbitals brings, so the crystal may be unstable against one.", "The hull is built from a list of measured and predicted phases of these elements, in the same method. Most of those were relaxed by a learned potential and then loosely by DFT, which in a few left the potential's cell as it was.", "In our tests the cohesive energies of 22 transition metals missed by 0.4 eV per atom on average, and a compound carries its elements' errors in proportion.", "The formation energy is relative to fcc Cu, hcp Zn, fcc Al and trigonal Se.", "Our list of phases has no other structure of this formula, so none was compared.", "r²SCAN puts Cu's and Ag's filled d levels too high, so such a compound's gap is typically 0.6 to 1.1 eV too narrow, and can close."], "structure": {"cell": {"a": 5.633, "c": 11.182}, "sites": [["Cu", "2a", 0, 0, 0], ["Zn", "4d", 0, 0.5, 0.25], ["Al", "2b", 0, 0, 0.5], ["Se", "8i", 0.2485, 0.2485, 0.3781]], "relaxed_in": "r²SCAN", "before_relaxation": {"source": "a calculated one, made by putting other elements into a structure from the Materials Project or the Crystallography Open Database and relaxing it with the learned potential PET-OMat", "space_group": "I-42m", "cell": {"a": 5.693, "c": 11.3}, "sites": [["Cu", "2a", 0, 0, 0], ["Zn", "4d", 0, 0.5, 0.25], ["Al", "2b", 0, 0, 0.5], ["Se", "8i", 0.2486, 0.2486, 0.3786]]}}, "values": {"formation_energy_eV_per_atom": -0.802, "energy_above_hull_meV_per_atom": 0, "cohesive_energy_eV_per_atom": 3.37, "band_gap_eV": 1.47, "gap_is_direct": true, "least_direct_gap_eV": 1.47, "density_g_per_cm3": 5.03, "volume_Å3_per_atom": 22.17, "magnetic_order": "none", "dimensions_of_bonding": 3, "is_polar": false, "nearest_neighbours_Å": {"Al–Se": 2.4, "Cu–Se": 2.42, "Zn–Se": 2.45}, "neighbours": {"Cu": "4 Se at 2.42 Å [CuSe₄ tetrahedron]", "Zn": "4 Se at 2.45 Å [ZnSe₄ tetrahedron]", "Al": "4 Se at 2.40 Å [AlSe₄ tetrahedron]", "Se": "1 Al at 2.40 Å, 1 Cu at 2.42 Å and 2 Zn at 2.45 Å"}, "shortest_distances_of_other_pairs_Å": {"Cu–Zn": 3.97, "Zn–Al": 3.97, "Cu–Al": 3.98, "Zn–Zn": 3.98}, "lowest_mixture_of_other_formulas": [{"formula": "ZnSe", "space_group": "F-43m", "share_of_atoms": 0.5, "formation_energy_eV_per_atom": -0.851, "structure_is_from": "the Materials Project"}, {"formula": "CuAlSe2", "space_group": "I-42d", "share_of_atoms": 0.5, "formation_energy_eV_per_atom": -0.753, "structure_is_from": "the Materials Project"}], "energy_above_that_mixture_meV_per_atom": 0}, "notes_on_the_results": {"notes": ["Through its 4 Se, Cu shares corners with 8 Zn and 4 Al. Through its 4 Se, Zn shares corners with 4 Cu, 4 Zn (Zn–Se–Zn 109°) and 4 Al. Through its 4 Se, Al shares corners with 4 Cu and 8 Zn.", "The relaxed crystal is itself among the listed phases, one from Alexandria.", "No moments survive from a start with parallel spins.", "The band gap is direct, at Γ."]}, "run_times": {"relaxation_and_ground_state": ["The learned potential PET-MAD, first guess at the structure, which DFT may not use (8 atoms): 6 s on 4 vCPUs (AMD EPYC).", "r²SCAN single point, 2 runs (8 atoms): 4 s (75 k-points, spin-polarised) and 32 s (245 k-points) on 4 vCPUs (AMD EPYC).", "r²SCAN relaxation (8 atoms, 75 k-points, 3 steps): 14 s on 4 vCPUs (Intel Xeon Platinum 8259CL).", "r²SCAN single point with band energies, 2 runs (8 atoms, 75 k-points): 7 s (bands at 3 k-points) and 11 s (bands at 38 k-points) on 4 vCPUs.", "Together these used 4.9 vCPU-minutes."]}}